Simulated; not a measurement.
{"material": "amorphous Ge₃₇S₅₀Se₁₃", "nominal_atomic_percent": {"Ge": 37.0, "S": 50.0, "Se": 13.0}, "how_its_cells_were_made": "A learned potential (a NEP) cooled 6 melts of about 100 atoms (starting temperature 1200 K) at 0.7 K/ps, under 0.3 GPa, and another, PET-MAD, annealed them. VASP, in r²SCAN+rVV10 without spin, then relaxed each glass's atoms and volume at 0 K. The melts were cooled under a load, which was chosen to bring six trial glasses near their measured densities. So fast a quench leaves more disorder than a real glass has, and the composition may really crystallise or unmix.", "cell": "Number 3 of 6. One cell's values scatter about the glass's.", "atoms_in_the_cell": {"Ge": 37, "S": 50, "Se": 13}, "structure": {"method": "A learned potential's quench, last relaxed in r²SCAN+rVV10 by our DFT code.", "cubic_cell_side_angstrom": 14.049, "positions_angstrom": {"Ge": [[5.13, 5.78, 13.5], [4.12, 7.23, 5.84], [3.27, 1.86, 9.17], [8.96, 11.27, 10.89], [10.59, 7.63, 11.53], [7.6, 13.82, 9.11], [8.18, 1.3, 6.1], [4.78, 10.51, 8.27], [7.45, 3.06, 0.45], [0.72, 1.48, 4.07], [11.54, 5.09, 10.56], [13.31, 12.13, 9.78], [11.06, 8.83, 0.45], [3.67, 6.95, 2.47], [0.32, 3.54, 9.6], [10.87, 12.35, 2.71], [3.15, 4.02, 11.5], [11.99, 5.78, 2.01], [13.8, 8.5, 4.93], [10.03, 8.07, 3.65], [6.88, 12.28, 5.26], [7.14, 13.9, 13.21], [4.25, 7.94, 10.52], [10.7, 12.61, 7.85], [8.3, 9.44, 6.36], [13.84, 12.04, 3.71], [5.57, 3.56, 7.01], [5.49, 11.11, 11.57], [0.67, 0.82, 11.95], [3.31, 4.01, 4.35], [11.2, 2.95, 13.68], [2.35, 8.33, 7.5], [7.32, 0.41, 2.69], [0.74, 6.43, 3.98], [0.6, 0.61, 7.58], [13.5, 0.44, 1.06], [11.03, 9.97, 11.19]], "S": [[6.9, 2.0, 12.63], [5.18, 5.56, 7.55], [0.09, 8.46, 7.13], [7.62, 3.43, 6.07], [5.8, 13.02, 3.46], [8.37, 13.51, 0.97], [9.04, 0.74, 4.11], [9.87, 6.11, 2.54], [8.03, 8.02, 4.51], [5.62, 6.39, 11.38], [5.27, 12.26, 9.61], [11.93, 12.22, 4.75], [4.17, 2.45, 5.62], [2.21, 3.72, 8.44], [9.53, 7.59, 13.5], [7.19, 5.23, 0.19], [3.77, 9.75, 11.78], [5.67, 8.58, 8.89], [8.51, 11.59, 8.71], [12.84, 7.75, 1.3], [2.64, 10.57, 7.97], [10.78, 3.16, 11.49], [13.64, 1.42, 9.38], [12.69, 4.71, 8.69], [6.46, 13.95, 6.73], [3.07, 1.47, 11.34], [2.14, 5.58, 5.59], [13.12, 12.24, 1.55], [10.01, 9.85, 2.16], [2.75, 0.14, 7.89], [3.46, 8.59, 3.84], [1.63, 6.17, 1.96], [11.4, 13.24, 10.04], [6.2, 2.24, 2.14], [11.91, 0.79, 13.58], [12.73, 4.31, 0.46], [8.9, 11.5, 5.16], [0.73, 10.06, 3.67], [12.56, 9.99, 9.6], [0.02, 2.16, 6.06], [11.53, 8.4, 5.27], [12.56, 6.61, 11.81], [2.05, 2.87, 2.92], [7.4, 10.02, 11.88], [12.85, 1.48, 2.91], [3.65, 4.19, 13.8], [11.88, 10.47, 13.21], [9.69, 6.26, 10.03], [4.87, 5.2, 3.32], [9.57, 2.98, 1.18]], "Se": [[13.77, 12.47, 7.41], [2.14, 7.28, 9.73], [12.93, 4.99, 4.04], [9.74, 1.0, 7.83], [5.61, 2.28, 9.05], [0.65, 4.09, 11.84], [5.06, 12.79, 13.18], [1.68, 13.37, 4.2], [1.61, 0.56, 0.32], [4.7, 7.8, 0.57], [8.95, 13.5, 11.72], [5.76, 10.31, 6.03], [0.86, 12.37, 11.41]]}}, "density": {"method": "The volume that VASP's r²SCAN+rVV10 gave after the learned potential's quench.", "known_error": "It was about 4% under the measured density in 32 chalcogenide glasses and films.", "g_per_cm3": 3.18}, "thermal_conductivity": {"method": "Calculated by the harmonic theory of Allen and Feldman, in r²SCAN+rVV10 without spin, by our plane-wave PAW DFT code. That relaxed the cell's atoms again at its volume, to 0.003 eV/Å, and found its force constants by perturbation theory, at 300 eV and Γ. They were interpolated to 4×4×4 wavevectors, with the long-ranged forces of the Born charges. A mode's diffusivity sums its couplings to the others by the heat flux, and we gave that sum's delta function a Gaussian's standard deviation of 0.56 meV, which is four spacings of the lower half of the modes. The modes have Bose–Einstein statistics, and the structure is frozen at every temperature. Anharmonicity, the long free paths of sound waves, any electrons' heat and a film's interfaces are left out.", "known_error": "It usually reads low, and it failed its check on changes. For about 35 chalcogenide glasses and films at room temperature, it gave a median of about 0.75 of the measured value, and 0.6 to 1.15 for eight in ten. Most bulk selenides read about 0.7, as did Ge₂Sb₂Te₅, the best-measured film, while one laboratory's films and two Te-rich glasses mostly read high. It followed the changes among bulk Ge–Ga–Se glasses, but among like tellurides it did worse than assuming none. Other temperatures are unchecked, and many such glasses soften or crystallise below 600 K.", "at_300_k_w_per_m_k": 0.217, "along_x_y_and_z_at_300_k_w_per_m_k": [0.166, 0.236, 0.248], "by_temperature_w_per_m_k": {"100 K": 0.176, "150 K": 0.196, "200 K": 0.207, "250 K": 0.213, "300 K": 0.217, "400 K": 0.221, "500 K": 0.223, "600 K": 0.224}}, "dielectric_response": {"method": "Perturbation theory in r²SCAN+rVV10 by our DFT code, on one shifted k-point, with the ions' part from the harmonic modes at Γ. One soft mode can dominate that part in a cell.", "known_error": "These weren't checked against measurements, and defect levels in a quenched cell's gap can inflate them. In 99 chalcogenide cells the electronic constant was a median 6% above that of a method in VASP, and the static one 9%.", "electronic_dielectric_constant": 5.53, "static_dielectric_constant": 8.9, "mean_born_charges_e": {"Ge": 2.55, "S": -1.54, "Se": -1.34}}, "run_times": ["r²SCAN+rVV10 relaxation, perturbation theory with a field and Allen–Feldman sums in our DFT code (100 atoms): 765 s on 16 vCPUs (AMD EPYC)."]}